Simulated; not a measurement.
{"series": "Ions by the loss of X from ReX4, in the gas", "what_changes": "the ligand X", "about": "These values are gathered from the members' own records, and the series may have further members that aren't given here. A pair of members is compared in the methods that have both. The methods disagree on it if two put it in opposite orders, each by more than any stated margin, and it's otherwise too close to tell if one is within that margin. Signs are counted likewise. A percentage is null where the mean size is within the margin. Agreement between methods doesn't show that they're right.", "quantities": [{"quantity": "the threshold at 0 K of dissociative attachment, with the electron on what is lost, in eV", "methods_and_checks": ["A threshold is the least energy that an electron has to bring for the parts at rest, with no barrier or resonance calculated, and a negative one means that the step gives out energy. Single points in PySCF, in a triple-zeta basis with diffuse functions (quadruple zeta for CCSD(T)), on ωB97X-D3(BJ) structures, with a shared spin–orbit shift and, unless the value is vertical, zero-point energy. A member may never have been made. Each ion has the lowest form that any start reached. Other isomers weren't searched for, and may lie lower. Thresholds of attachment aren't checked against measurements."], "members": [{"member": "e⁻ + ReH4 → ReH3 + H⁻ (X = H)", "note": "The triplet of ReH3 lies too close to its quintet to be sure of its spin.", "ωB97M-V": 2.08, "PBE0-D3(BJ)": 2.1, "r²SCAN-D4": 2.18, "B2GP-PLYP-D3(BJ)": 2.29, "CCSD(T)": 2.0}, {"member": "e⁻ + ReMe4 → ReMe3 + CH3⁻ (X = Me)", "ωB97M-V": 2.66, "PBE0-D3(BJ)": 2.81, "r²SCAN-D4": 2.7, "B2GP-PLYP-D3(BJ)": 2.76, "CCSD(T)": 2.6}, {"member": "e⁻ + ReF4 → ReF3 + F⁻ (X = F)", "ωB97M-V": 1.23, "PBE0-D3(BJ)": 1.45, "r²SCAN-D4": 1.59, "B2GP-PLYP-D3(BJ)": 1.24, "CCSD(T)": 1.26}, {"member": "e⁻ + ReCl4 → ReCl3 + Cl⁻ (X = Cl)", "ωB97M-V": -0.39, "PBE0-D3(BJ)": -0.24, "r²SCAN-D4": -0.11, "B2GP-PLYP-D3(BJ)": -0.18, "CCSD(T)": -0.39}, {"member": "e⁻ + ReBr4 → ReBr3 + Br⁻ (X = Br)", "PBE0-D3(BJ)": -0.51, "r²SCAN-D4": -0.39, "B2GP-PLYP-D3(BJ)": -0.32, "CCSD(T)": -0.67}, {"member": "e⁻ + ReI4 → ReI3 + I⁻ (X = I)", "ωB97M-V": -0.98, "PBE0-D3(BJ)": -0.72, "r²SCAN-D4": -0.66, "B2GP-PLYP-D3(BJ)": -0.37, "CCSD(T)": -0.88}, {"member": "e⁻ + Re(OH)4 → Re(OH)3 + OH⁻ (X = OH, hydroxo)", "ωB97M-V": 1.67, "PBE0-D3(BJ)": 1.71, "r²SCAN-D4": 1.82, "B2GP-PLYP-D3(BJ)": 1.67, "CCSD(T)": 1.67}]}, {"quantity": "the threshold at 0 K of dissociative ionisation, in eV", "methods_and_checks": ["A threshold is the least energy that an electron has to bring for the parts at rest, with no barrier or resonance calculated, and a negative one means that the step gives out energy. Single points in PySCF, in a triple-zeta basis with diffuse functions (quadruple zeta for CCSD(T)), on ωB97X-D3(BJ) structures, with a shared spin–orbit shift and, unless the value is vertical, zero-point energy. A member may never have been made. Each ion has the lowest form that any start reached. Other isomers weren't searched for, and may lie lower. The check that follows covers only the members that are marked as within it. On 16 measured thresholds of dissociative ionisation (of halomethanes, three hydrides and three carbonyls), ωB97M-V is off by a mean of 0.25 eV (2.1%), which passes the limit of 3% that was set beforehand, as do its trends."], "members": [{"member": "e⁻ + ReH4 → ReH3⁺ + H + 2 e⁻ (X = H)", "ωB97M-V": 10.55, "PBE0-D3(BJ)": 10.41, "r²SCAN-D4": 10.53, "B2GP-PLYP-D3(BJ)": 10.44, "CCSD(T)": 10.45}, {"member": "e⁻ + ReMe4 → ReMe3⁺ + CH3 + 2 e⁻ (X = Me)", "ωB97M-V": 9.25, "PBE0-D3(BJ)": 9.08, "r²SCAN-D4": 8.91, "B2GP-PLYP-D3(BJ)": 9.21, "CCSD(T)": 9.2}, {"member": "e⁻ + ReF4 → ReF3⁺ + F + 2 e⁻ (X = F)", "ωB97M-V": 13.58, "PBE0-D3(BJ)": 13.48, "r²SCAN-D4": 13.65, "B2GP-PLYP-D3(BJ)": 13.53, "CCSD(T)": 13.56}, {"member": "e⁻ + ReCl4 → ReCl3⁺ + Cl + 2 e⁻ (X = Cl)", "ωB97M-V": 11.53, "PBE0-D3(BJ)": 11.47, "r²SCAN-D4": 11.51, "B2GP-PLYP-D3(BJ)": 11.47, "CCSD(T)": 11.43}, {"member": "e⁻ + ReBr4 → ReBr3⁺ + Br + 2 e⁻ (X = Br)", "ωB97M-V": 10.66, "PBE0-D3(BJ)": 10.68, "r²SCAN-D4": 10.71, "B2GP-PLYP-D3(BJ)": 10.72, "CCSD(T)": 10.62}, {"member": "e⁻ + ReI4 → ReI3⁺ + I + 2 e⁻ (X = I)", "ωB97M-V": 9.79, "PBE0-D3(BJ)": 9.84, "r²SCAN-D4": 9.78, "B2GP-PLYP-D3(BJ)": 9.93, "CCSD(T)": 9.68}, {"member": "e⁻ + Re(OH)4 → Re(OH)3⁺ + OH + 2 e⁻ (X = OH, hydroxo)", "note": "The doublet of Re(OH)3⁺ lies too close to its quartet to be sure of its spin.", "ωB97M-V": 10.95, "PBE0-D3(BJ)": 10.68, "r²SCAN-D4": 10.84, "B2GP-PLYP-D3(BJ)": 10.94, "CCSD(T)": 11.04}], "agreement": {"margin": 0.05, "all methods": {"on_each_member's_sign": {"agree": 7, "disagree": 0}, "on_each_pair's_order": {"agree": 20, "disagree": 0, "too_close_to_tell": 1}}, "PBE0-D3(BJ) against ωB97M-V": {"on_each_member's_sign": {"agree": 7, "disagree": 0}, "on_each_pair's_order": {"agree": 20, "disagree": 0, "too_close_to_tell": 1}, "mean_difference": -0.0957, "mean_absolute_difference_as_percent_of_the_mean_size": 1.1, "mean_absolute_difference_in_changes_between_members_as_percent_of_their_mean_size": 8.4}, "r²SCAN-D4 against ωB97M-V": {"on_each_member's_sign": {"agree": 7, "disagree": 0}, "on_each_pair's_order": {"agree": 21, "disagree": 0}, "mean_difference": -0.0543, "mean_absolute_difference_as_percent_of_the_mean_size": 0.8, "mean_absolute_difference_in_changes_between_members_as_percent_of_their_mean_size": 9.2}, "B2GP-PLYP-D3(BJ) against ωB97M-V": {"on_each_member's_sign": {"agree": 7, "disagree": 0}, "on_each_pair's_order": {"agree": 21, "disagree": 0}, "mean_difference": -0.01, "mean_absolute_difference_as_percent_of_the_mean_size": 0.6, "mean_absolute_difference_in_changes_between_members_as_percent_of_their_mean_size": 6.1}, "CCSD(T) against ωB97M-V": {"on_each_member's_sign": {"agree": 7, "disagree": 0}, "on_each_pair's_order": {"agree": 21, "disagree": 0}, "mean_difference": -0.0471, "mean_absolute_difference_as_percent_of_the_mean_size": 0.7, "mean_absolute_difference_in_changes_between_members_as_percent_of_their_mean_size": 4.9}}}, {"quantity": "the threshold at 0 K of dissociative attachment, with the electron on what remains, in eV", "methods_and_checks": ["A threshold is the least energy that an electron has to bring for the parts at rest, with no barrier or resonance calculated, and a negative one means that the step gives out energy. Single points in PySCF, in a triple-zeta basis with diffuse functions (quadruple zeta for CCSD(T)), on ωB97X-D3(BJ) structures, with a shared spin–orbit shift and, unless the value is vertical, zero-point energy. A member may never have been made. Each ion has the lowest form that any start reached. Other isomers weren't searched for, and may lie lower. Thresholds of attachment aren't checked against measurements."], "members": [{"member": "e⁻ + ReH4 → ReH3⁻ + H (X = H)", "ωB97M-V": 1.41, "PBE0-D3(BJ)": 1.5, "r²SCAN-D4": 1.72, "B2GP-PLYP-D3(BJ)": 1.45, "CCSD(T)": 1.37}, {"member": "e⁻ + ReMe4 → ReMe3⁻ + CH3 (X = Me)", "ωB97M-V": 2.11, "PBE0-D3(BJ)": 2.29, "r²SCAN-D4": 2.26, "B2GP-PLYP-D3(BJ)": 2.2, "CCSD(T)": 1.93}, {"member": "e⁻ + ReF4 → ReF3⁻ + F (X = F)", "ωB97M-V": 2.68, "PBE0-D3(BJ)": 2.84, "r²SCAN-D4": 3.13, "B2GP-PLYP-D3(BJ)": 2.71, "CCSD(T)": 2.64}, {"member": "e⁻ + ReCl4 → ReCl3⁻ + Cl (X = Cl)", "note": "The quartet of ReCl3⁻ lies too close to its sextet to be sure of its spin.", "PBE0-D3(BJ)": 0.91, "r²SCAN-D4": 1.19, "B2GP-PLYP-D3(BJ)": 0.95, "CCSD(T)": 0.59}, {"member": "e⁻ + ReBr4 → ReBr3⁻ + Br (X = Br)", "note": "CCSD(T) is unsure, since its triples move it by 0.61 eV for this value.", "ωB97M-V": -0.16, "PBE0-D3(BJ)": 0.25, "r²SCAN-D4": 0.59, "B2GP-PLYP-D3(BJ)": 0.43, "CCSD(T)": -0.09}, {"member": "e⁻ + ReI4 → ReI3⁻ + I (X = I)", "note": "CCSD(T) is unsure, since its triples move it by 0.67 eV for this value.", "ωB97M-V": -1.11, "PBE0-D3(BJ)": -0.56, "r²SCAN-D4": -0.33, "B2GP-PLYP-D3(BJ)": -0.18, "CCSD(T)": -0.88}, {"member": "e⁻ + Re(OH)4 → Re(OH)3⁻ + OH (X = OH, hydroxo)", "ωB97M-V": 2.78, "PBE0-D3(BJ)": 2.78, "r²SCAN-D4": 2.99, "B2GP-PLYP-D3(BJ)": 2.86, "CCSD(T)": 2.75}]}]}